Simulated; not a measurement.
{"title": "Self-diffusion of Al in Ru₂Al₃, by Al vacancies", "series": ["Guests in Ru₂Al₃, on the Al site"], "method": "Plane-wave PAW DFT in our DFT code, in a neutral periodic cell of the ideal crystal, of fixed size, at 0 K, with no zero-point energy or spin–orbit coupling. The learned potential PET-MAD-S 1.6 proposed starting structures, and gives none of the values. r²SCAN relaxed them with quicker settings: a 2×2×2 k-mesh, a smearing of 0.2 eV, coarser grids, larger cores for a host's late metals, and plane waves that fade out around 390 eV. r²SCAN's energies are single points at those structures, on a 5×5×5 mesh (interpolated from a coarser one) with that cutoff at 450 eV and a search for lower electronic and magnetic states, and are extrapolated from a smearing of 0.1 eV to none. PBEsol, RPBE and optB86b-vdW gave single points on the coarse mesh, with spin only where r²SCAN has moments and with those structures stretched to each one's own lattice, and take r²SCAN's correction for the mesh.", "search": "The potential found 21 forms and tried 69 paths between them. r²SCAN then made 26 relaxations, screened the saddles that could matter by single points, and made 6 climbing-image elastic bands, from bent starts. No saddle's vibrations were calculated. The search allows one vacancy, within 5.0 Å of the guest, and at most one host atom on a wrong site, so it leaves out clusters of vacancies. This is diffusion through the perfect lattice, while in a real film grain boundaries are often much faster.", "definitions": "The guest is one marked atom of the host's. The migration barrier is the highest saddle of the lowest path found on which the guest can travel without end, over the defect's lowest form. The activation energy also has the cost of making the vacancy. A removed host atom goes to a reservoir at either of two limits. Each is where the host meets that pure element (hexagonal close-packed Ru; face-centred cubic Al) or, if that comes first, where the other element's vacancies cost nothing. Each method has its own limits, which are named as in r²SCAN. These are outer bounds, which ignore antisites, the host's other compounds and any that the guest would form. A relaxation volume is by how much the defect would swell the crystal at a fixed shape (which the bulk modulus also assumes), and directions are on the conventional cell's three axes.", "known_errors": "Against measurements, the main method's activation energies with equilibrium vacancies, taken at a pure element's chemical potential or midway between the two and not at these records' narrower limits, were 51% off on average (2.25 eV, and at worst 101% too high, for Mo in MoSi₂) for 10 cases in TiC, ZrC, NbC, NiAl, MoSi₂, TiSi₂, CoSi₂ and TiN, and 9 were too high. That misses our mark for the values. The other functionals erred alike. The cell's size and the search's limits explain a part. The rest, which wasn't tested, is probably that real samples are off stoichiometry, and diffuse by clusters of defects or along boundaries. So diffusion in a real film may be many decades faster. The barrier wasn't checked apart from the other terms. In tests, a final mesh 1.6 times as dense moved 9 barriers by 0.01 eV on average (0.4% of their size, and 0.03 eV at most), and 21 vacancies' formation energies by 0.03 eV on average (1.4% of their size, and 0.13 eV at most). Cells of twice the size moved 14 barriers by 0.09 eV on average (3.0% of their size, and 0.39 eV at most), and 12 vacancies' formation energies by 0.07 eV on average (2.3% of their size, and 0.29 eV at most). VASP in our DFT code's place moved 7 barriers by 0.01 eV on average (0.3% of their size, and 0.02 eV at most), and 4 vacancies' formation energies by 0.01 eV on average (0.3% of their size, and 0.02 eV at most). The search can miss a lower path or form. Of 53 routes that a test searched again, twice as hard and with other potentials, 4 ended with a saddle or a resting form over 0.1 eV lower, and 2 with one that much higher, by up to 23% of the barrier. ", "doubts": ["Some of these results are doubtful; see the notes after them."], "host": {"name": "Ru₂Al₃", "structure": "Os₂Al₃ type", "space_group": "I4/mmm (139)", "r²SCAN lattice constants, Å": [3.077, 3.077, 14.287], "r²SCAN bulk modulus, GPa": 194, "supercell": "125 sites, at least 13.01 Å from their images", "formation energy, eV per atom": {"r²SCAN": -0.77, "PBEsol": -0.67, "RPBE": -0.67, "optB86b-vdW": -0.67}, "r²SCAN mean Bader charges, e": {"Ru": -2.96, "Al": 1.98}, "r²SCAN chemical potentials, in eV from the pure elements'": {"Ru-rich": {"Ru": 0.0, "Al": -1.28}, "Al-rich": {"Ru": -1.91, "Al": 0.0}}}, "values": {"migration barrier, eV": {"r²SCAN": 0.9, "PBEsol": 0.81, "RPBE": 0.77, "optB86b-vdW": 0.77}, "vacancy's formation energy, eV": {"against pure Al": {"r²SCAN": 3.28, "PBEsol": 3.15, "RPBE": 2.89, "optB86b-vdW": 2.98}, "Ru-rich": {"r²SCAN": 2.0, "PBEsol": 2.03, "RPBE": 1.77, "optB86b-vdW": 1.87}, "Al-rich": {"r²SCAN": 3.28, "PBEsol": 3.15, "RPBE": 2.89, "optB86b-vdW": 2.98}}, "activation energy with equilibrium vacancies, eV": {"Ru-rich": {"r²SCAN": 2.9, "PBEsol": 2.84, "RPBE": 2.54, "optB86b-vdW": 2.64}, "Al-rich": {"r²SCAN": 4.18, "PBEsol": 3.96, "RPBE": 3.66, "optB86b-vdW": 3.75}}, "directions": "That barrier is for travel within the (0 0 1) plane or any equivalent. A vacancy that goes further than 5.0 Å from the guest wasn't tried, and might open more directions at that barrier."}, "rates": {"about": "Each is log₁₀ of a rate in s⁻¹, as ν exp(−E/kT) with that functional's energy. ν is 5.2 THz, the frequency in a sine-shaped well of the limiting hop's r²SCAN height, length and mass. That leaves out the entropy and the number of equivalent hops, which can add two or more decades, and an error of 0.1 eV is 0.75 decades at 400 °C.", "one vacancy's passages over the highest saddle": {"100 °C": {"r²SCAN": 0.5, "PBEsol": 1.8, "RPBE": 2.4, "optB86b-vdW": 2.3}, "400 °C": {"r²SCAN": 6.0, "PBEsol": 6.7, "RPBE": 7.0, "optB86b-vdW": 6.9}, "800 °C": {"r²SCAN": 8.5, "PBEsol": 8.9, "RPBE": 9.1, "optB86b-vdW": 9.1}}}, "the lowest form, in r²SCAN": {"form": "The guest is on a site of Al, 0.02 Å from its centre. Empty site: Al (2.8 Å from the guest).", "guest's nearest atoms' distances, Å": {"Ru": [2.6, 2.6, 2.6, 2.6, 2.68, 2.68, 2.68, 2.68], "Al": [2.8, 3.08, 3.08, 3.08, 3.08]}, "guest's Bader charge, e": 1.9, "guest's Bader volume, Å³": 6.0, "guest's moment, μB": 0.0, "relaxation volume, Å³": -6.4, "atoms around the guest (x y z from it, Å)": "Ru -1.51 -1.51 1.49; Ru 1.51 -1.51 1.49; Ru 1.51 1.51 1.49; Ru -1.51 1.51 1.49; Ru -1.54 1.54 -1.55; Ru -1.54 -1.54 -1.55; Ru 1.55 1.54 -1.55; Ru 1.55 -1.55 -1.55; Al 0.00 0.00 -2.80; Al 0.00 3.08 -0.03; Al -3.08 0.00 -0.03; Al 0.00 -3.08 -0.03; Al 3.08 0.00 -0.03"}, "the highest saddle, in r²SCAN": {"on a hop in which": "an atom of Al moves 2.43 Å", "that atom's nearest atoms' distances, Å": {"Ru": [2.45, 2.45, 3.07, 3.07, 3.08, 3.08], "Al": [2.59, 2.59, 2.59, 2.59]}, "guest's nearest atoms' distances, Å": {"Ru": [2.48, 2.51, 2.51, 2.59, 2.78], "Al": [2.59, 2.68, 2.68, 2.78, 2.79, 2.95, 3.03, 3.09]}, "guest's Bader charge, e": 1.96, "guest's Bader volume, Å³": 5.6, "guest's moment, μB": 0.0, "relaxation volume, Å³": -6.1, "atoms around the guest (x y z from it, Å)": "Ru 1.50 1.52 1.26; Ru -1.63 -1.50 1.18; Ru 1.50 -1.57 1.26; Al -2.35 0.73 -0.80; Ru -1.58 1.51 1.40; Al 1.50 1.53 -1.61; Al 1.48 -1.56 -1.60; Al -0.03 -0.05 2.78; Ru -0.12 0.01 -2.78; Al -1.62 -1.62 -1.60; Al -0.14 2.95 -0.06; Al 3.03 -0.03 0.00; Al -0.05 -3.09 0.01"}, "path": {"about": "Energies here are r²SCAN's with the quicker settings, over form A, which is the lowest with the final ones. These hops can be repeated without end, and each round advances the guest by 1.54 Å along [1 0 0] on average.", "forms": {"A": {"energy, eV": 0.0, "form": "The guest is on a site of Al, 0.02 Å from its centre. Empty site: Al (2.8 Å from the guest)."}, "B": {"energy, eV": 0.0, "form": "The guest is on a site of Al, 0.14 Å from its centre. Empty site: Al (2.6 Å from the guest)."}, "C": {"energy, eV": 0.0, "form": "The guest is on a site of Al, 0.02 Å from its centre. Empty site: Al (3.1 Å from the guest)."}}, "hops": [{"from": "B", "to": "C", "in which": "an atom of Al moves 2.43 Å", "top, eV": 0.91}, {"from": "C", "to": "B", "in which": "an atom of Al moves 2.43 Å", "top, eV": 0.91}, {"from": "B", "to": "B", "in which": "the guest moves 2.43 Å", "top, eV": 0.91}]}, "notes_on_the_results": {"doubts": ["A host atom's hop limits the path, and atoms can take wrong sites well under its top. Cycles with two host atoms on wrong sites weren't tried, so the barrier is an upper bound."]}, "run_times": ["r²SCAN relaxation of the perfect supercell, in our DFT code (125 atoms): 48 s on 16 vCPUs (AMD EPYC).", "r²SCAN single points at the full cutoff, on the fine mesh with a search for lower electronic states, and on the coarse mesh, in our DFT code, 6 runs (124 to 125 atoms): 29 to 40 s each on one H100.", "single points in PBEsol, RPBE, optB86b-vdW, in our DFT code, 3 runs (124 to 125 atoms): 12 to 20 s each on one H100.", "relaxations of a reference crystal or molecule in each functional, in our DFT code, 6 runs (1 to 5 atoms): 5 to 53 s each on 8 vCPUs (AMD EPYC).", "a search for forms and paths with the learned potential PET-MAD-S 1.6, which only proposes structures (124 atoms): 940 s on 8 vCPUs (Intel Xeon).", "a stretch of the search for the lowest path, which is many r²SCAN relaxations and elastic bands, in our DFT code (124 atoms): 108 s on one H100.", "a search for single sites' forms with the learned potential PET-MAD-S 1.6, which only proposes structures (124 atoms): 643 s on 4 vCPUs (AMD EPYC).", "r²SCAN relaxations of one site, in our DFT code (124 atoms): 258 s on 8 vCPUs (AMD EPYC)."]}